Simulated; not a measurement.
{"series": "on GaN(10-10), with one NH₂ on each top Ga and one H on each top N: first GaMe₃ binds at N–H and loses Me as CH₄; and in this step the radical R takes a hydrogen from the grafted group's Me", "what_changes": "the radical R", "about": "These values are gathered from the members' own records, and the series may have further members that aren't given here. A pair of members is compared in the methods that have both. The methods disagree on it if two put it in opposite orders, each by more than any stated margin, and it's otherwise too close to tell if one is within that margin. Signs are counted likewise. A percentage is null where the mean size is within the margin. Agreement between methods doesn't show that they're right.", "quantities": [{"quantity": "the barrier from the lowest earlier minimum on the surface to the saddle, in eV", "methods_and_checks": ["Plane-wave PAW DFT on slabs in VASP 6.6.1, with no zero-point terms. A learned potential proposed the structures, r²SCAN+rVV10 converged them, and any other method is a single point on those. This sort of step hasn't been checked against measurements. Where 17 of our saddles' energies from the gas were set against experiments, mostly for small molecules on silicon and metals, r²SCAN+rVV10 was off by 0.38 eV on average (70% of their mean size), and too low in 16. On the same structures the error was 0.30 eV (55%) in rev-vdW-DF2, 0.28 eV (51%) in RPBE. These checks, and any counts of repeated searches, are from calculations in our DFT code, another code. On our DFT code's structures for 81 cases, VASP's barriers and energies differed from that code's by a mean 0.016 eV in r²SCAN+rVV10 (1.4% of their mean size), by 0.009 eV or less in HSE06-D3(BJ) and RPBE (under 1%), and by 0.031 eV in rev-vdW-DF2 (3%). In the 38 quickest of 64 cases that were repeated whole, r²SCAN+rVV10's values differed by a median 0.013 eV (1%). But three of those searches ended with another path or site, and had values up to fourfold, or 1.5 eV, apart. RPBE has no dispersion term, so can put a state that dispersion binds, as it does a large adsorbed molecule, far too high. The methods' agreement is therefore also counted without it."], "members": [{"member": "N", "note": "Its radical was aimed by rule, with no wider search.", "r²SCAN+rVV10": 0.71, "HSE06-D3(BJ)": 0.79, "rev-vdW-DF2": 0.65, "RPBE": 0.67}, {"member": "NH₂", "note": "Its radical was aimed by rule, with no wider search.", "r²SCAN+rVV10": 0.17, "HSE06-D3(BJ)": 0.25, "rev-vdW-DF2": 0.05, "RPBE": 0.18}], "agreement": {"margin": 0.03, "all methods but RPBE": {"on_each_member's_sign": {"agree": 2, "disagree": 0}, "on_each_pair's_order": {"agree": 1, "disagree": 0}}, "all methods": {"on_each_member's_sign": {"agree": 2, "disagree": 0}, "on_each_pair's_order": {"agree": 1, "disagree": 0}}, "HSE06-D3(BJ) against r²SCAN+rVV10": {"on_each_member's_sign": {"agree": 2, "disagree": 0}, "on_each_pair's_order": {"agree": 1, "disagree": 0}, "mean_difference": 0.08, "mean_absolute_difference_as_percent_of_the_mean_size": 18.2, "mean_absolute_difference_in_changes_between_members_as_percent_of_their_mean_size": 0.0}, "rev-vdW-DF2 against r²SCAN+rVV10": {"on_each_member's_sign": {"agree": 2, "disagree": 0}, "on_each_pair's_order": {"agree": 1, "disagree": 0}, "mean_difference": -0.09, "mean_absolute_difference_as_percent_of_the_mean_size": 20.5, "mean_absolute_difference_in_changes_between_members_as_percent_of_their_mean_size": 11.1}, "RPBE against r²SCAN+rVV10": {"on_each_member's_sign": {"agree": 2, "disagree": 0}, "on_each_pair's_order": {"agree": 1, "disagree": 0}, "mean_difference": -0.015, "mean_absolute_difference_as_percent_of_the_mean_size": 5.7, "mean_absolute_difference_in_changes_between_members_as_percent_of_their_mean_size": 9.3}}}, {"quantity": "the largest rise on the whole way from the reactants to the products, any desorption included, in eV", "methods_and_checks": ["Plane-wave PAW DFT on slabs in VASP 6.6.1, with no zero-point terms. A learned potential proposed the structures, r²SCAN+rVV10 converged them, and any other method is a single point on those. This sort of step hasn't been checked against measurements. Where 17 of our saddles' energies from the gas were set against experiments, mostly for small molecules on silicon and metals, r²SCAN+rVV10 was off by 0.38 eV on average (70% of their mean size), and too low in 16. On the same structures the error was 0.30 eV (55%) in rev-vdW-DF2, 0.28 eV (51%) in RPBE. These checks, and any counts of repeated searches, are from calculations in our DFT code, another code. On our DFT code's structures for 81 cases, VASP's barriers and energies differed from that code's by a mean 0.016 eV in r²SCAN+rVV10 (1.4% of their mean size), by 0.009 eV or less in HSE06-D3(BJ) and RPBE (under 1%), and by 0.031 eV in rev-vdW-DF2 (3%). In the 38 quickest of 64 cases that were repeated whole, r²SCAN+rVV10's values differed by a median 0.013 eV (1%). But three of those searches ended with another path or site, and had values up to fourfold, or 1.5 eV, apart. RPBE has no dispersion term, so can put a state that dispersion binds, as it does a large adsorbed molecule, far too high. The methods' agreement is therefore also counted without it."], "members": [{"member": "N", "note": "Its radical was aimed by rule, with no wider search.", "r²SCAN+rVV10": 0.83, "HSE06-D3(BJ)": 0.83, "rev-vdW-DF2": 0.85, "RPBE": 0.7}, {"member": "NH₂", "note": "Its radical was aimed by rule, with no wider search.", "r²SCAN+rVV10": 0.33, "HSE06-D3(BJ)": 0.31, "rev-vdW-DF2": 0.29, "RPBE": 0.18}], "agreement": {"margin": 0.03, "all methods but RPBE": {"on_each_member's_sign": {"agree": 2, "disagree": 0}, "on_each_pair's_order": {"agree": 1, "disagree": 0}}, "all methods": {"on_each_member's_sign": {"agree": 2, "disagree": 0}, "on_each_pair's_order": {"agree": 1, "disagree": 0}}, "HSE06-D3(BJ) against r²SCAN+rVV10": {"on_each_member's_sign": {"agree": 2, "disagree": 0}, "on_each_pair's_order": {"agree": 1, "disagree": 0}, "mean_difference": -0.01, "mean_absolute_difference_as_percent_of_the_mean_size": 1.7, "mean_absolute_difference_in_changes_between_members_as_percent_of_their_mean_size": 4.0}, "rev-vdW-DF2 against r²SCAN+rVV10": {"on_each_member's_sign": {"agree": 2, "disagree": 0}, "on_each_pair's_order": {"agree": 1, "disagree": 0}, "mean_difference": -0.01, "mean_absolute_difference_as_percent_of_the_mean_size": 5.2, "mean_absolute_difference_in_changes_between_members_as_percent_of_their_mean_size": 12.0}, "RPBE against r²SCAN+rVV10": {"on_each_member's_sign": {"agree": 2, "disagree": 0}, "on_each_pair's_order": {"agree": 1, "disagree": 0}, "mean_difference": -0.14, "mean_absolute_difference_as_percent_of_the_mean_size": 24.1, "mean_absolute_difference_in_changes_between_members_as_percent_of_their_mean_size": 4.0}}}, {"quantity": "the saddle's energy from the gas, in eV", "methods_and_checks": ["Plane-wave PAW DFT on slabs in VASP 6.6.1, with no zero-point terms. A learned potential proposed the structures, r²SCAN+rVV10 converged them, and any other method is a single point on those. This sort of step hasn't been checked against measurements. Where 17 of our saddles' energies from the gas were set against experiments, mostly for small molecules on silicon and metals, r²SCAN+rVV10 was off by 0.38 eV on average (70% of their mean size), and too low in 16. On the same structures the error was 0.30 eV (55%) in rev-vdW-DF2, 0.28 eV (51%) in RPBE. These checks, and any counts of repeated searches, are from calculations in our DFT code, another code. On our DFT code's structures for 81 cases, VASP's barriers and energies differed from that code's by a mean 0.016 eV in r²SCAN+rVV10 (1.4% of their mean size), by 0.009 eV or less in HSE06-D3(BJ) and RPBE (under 1%), and by 0.031 eV in rev-vdW-DF2 (3%). In the 38 quickest of 64 cases that were repeated whole, r²SCAN+rVV10's values differed by a median 0.013 eV (1%). But three of those searches ended with another path or site, and had values up to fourfold, or 1.5 eV, apart. RPBE has no dispersion term, so can put a state that dispersion binds, as it does a large adsorbed molecule, far too high. The methods' agreement is therefore also counted without it."], "members": [{"member": "N", "note": "Its radical was aimed by rule, with no wider search.", "r²SCAN+rVV10": 0.63, "HSE06-D3(BJ)": 0.72, "rev-vdW-DF2": 0.55, "RPBE": 0.7}, {"member": "NH₂", "note": "Its radical was aimed by rule, with no wider search.", "r²SCAN+rVV10": -0.06, "HSE06-D3(BJ)": 0.03, "rev-vdW-DF2": -0.17, "RPBE": 0.16}], "agreement": {"margin": 0.03, "all methods but RPBE": {"on_each_member's_sign": {"agree": 1, "disagree": 0, "too_close_to_tell": 1}, "on_each_pair's_order": {"agree": 1, "disagree": 0}}, "all methods": {"on_each_member's_sign": {"agree": 1, "disagree": 1}, "on_each_pair's_order": {"agree": 1, "disagree": 0}}, "HSE06-D3(BJ) against r²SCAN+rVV10": {"on_each_member's_sign": {"agree": 1, "disagree": 0, "too_close_to_tell": 1}, "on_each_pair's_order": {"agree": 1, "disagree": 0}, "mean_difference": 0.09, "mean_absolute_difference_as_percent_of_the_mean_size": 26.1, "mean_absolute_difference_in_changes_between_members_as_percent_of_their_mean_size": 0.0}, "rev-vdW-DF2 against r²SCAN+rVV10": {"on_each_member's_sign": {"agree": 2, "disagree": 0}, "on_each_pair's_order": {"agree": 1, "disagree": 0}, "mean_difference": -0.095, "mean_absolute_difference_as_percent_of_the_mean_size": 27.5, "mean_absolute_difference_in_changes_between_members_as_percent_of_their_mean_size": 4.3}, "RPBE against r²SCAN+rVV10": {"on_each_member's_sign": {"agree": 1, "disagree": 1}, "on_each_pair's_order": {"agree": 1, "disagree": 0}, "mean_difference": 0.145, "mean_absolute_difference_as_percent_of_the_mean_size": 42.0, "mean_absolute_difference_in_changes_between_members_as_percent_of_their_mean_size": 21.7}}}, {"quantity": "the adsorption energy, in eV", "methods_and_checks": ["Plane-wave PAW DFT on slabs in VASP 6.6.1, with no zero-point terms. A learned potential proposed the structures, r²SCAN+rVV10 converged them, and any other method is a single point on those. This sort of step hasn't been checked against measurements. Where 17 of our saddles' energies from the gas were set against experiments, mostly for small molecules on silicon and metals, r²SCAN+rVV10 was off by 0.38 eV on average (70% of their mean size), and too low in 16. On the same structures the error was 0.30 eV (55%) in rev-vdW-DF2, 0.28 eV (51%) in RPBE. These checks, and any counts of repeated searches, are from calculations in our DFT code, another code. On our DFT code's structures for 81 cases, VASP's barriers and energies differed from that code's by a mean 0.016 eV in r²SCAN+rVV10 (1.4% of their mean size), by 0.009 eV or less in HSE06-D3(BJ) and RPBE (under 1%), and by 0.031 eV in rev-vdW-DF2 (3%). In the 38 quickest of 64 cases that were repeated whole, r²SCAN+rVV10's values differed by a median 0.013 eV (1%). But three of those searches ended with another path or site, and had values up to fourfold, or 1.5 eV, apart. RPBE has no dispersion term, so can put a state that dispersion binds, as it does a large adsorbed molecule, far too high. The methods' agreement is therefore also counted without it."], "members": [{"member": "N", "note": "Its radical was aimed by rule, with no wider search.", "r²SCAN+rVV10": -0.09, "HSE06-D3(BJ)": -0.07, "rev-vdW-DF2": -0.1, "RPBE": 0.02}, {"member": "NH₂", "note": "Its radical was aimed by rule, with no wider search.", "r²SCAN+rVV10": -0.23, "HSE06-D3(BJ)": -0.22, "rev-vdW-DF2": -0.22, "RPBE": -0.02}], "agreement": {"margin": 0.03, "all methods but RPBE": {"on_each_member's_sign": {"agree": 2, "disagree": 0}, "on_each_pair's_order": {"agree": 1, "disagree": 0}}, "all methods": {"on_each_member's_sign": {"agree": 0, "disagree": 0, "too_close_to_tell": 2}, "on_each_pair's_order": {"agree": 1, "disagree": 0}}, "HSE06-D3(BJ) against r²SCAN+rVV10": {"on_each_member's_sign": {"agree": 2, "disagree": 0}, "on_each_pair's_order": {"agree": 1, "disagree": 0}, "mean_difference": 0.015, "mean_absolute_difference_as_percent_of_the_mean_size": 9.4, "mean_absolute_difference_in_changes_between_members_as_percent_of_their_mean_size": 7.1}, "rev-vdW-DF2 against r²SCAN+rVV10": {"on_each_member's_sign": {"agree": 2, "disagree": 0}, "on_each_pair's_order": {"agree": 1, "disagree": 0}, "mean_difference": 0.0, "mean_absolute_difference_as_percent_of_the_mean_size": 6.3, "mean_absolute_difference_in_changes_between_members_as_percent_of_their_mean_size": 14.3}, "RPBE against r²SCAN+rVV10": {"on_each_member's_sign": {"agree": 0, "disagree": 0, "too_close_to_tell": 2}, "on_each_pair's_order": {"agree": 1, "disagree": 0}, "mean_difference": 0.16, "mean_absolute_difference_as_percent_of_the_mean_size": 100.0, "mean_absolute_difference_in_changes_between_members_as_percent_of_their_mean_size": 71.4}}}, {"quantity": "the reaction energy, in eV", "methods_and_checks": ["Plane-wave PAW DFT on slabs in VASP 6.6.1, with no zero-point terms. A learned potential proposed the structures, r²SCAN+rVV10 converged them, and any other method is a single point on those. This sort of step hasn't been checked against measurements. Where 17 of our saddles' energies from the gas were set against experiments, mostly for small molecules on silicon and metals, r²SCAN+rVV10 was off by 0.38 eV on average (70% of their mean size), and too low in 16. On the same structures the error was 0.30 eV (55%) in rev-vdW-DF2, 0.28 eV (51%) in RPBE. These checks, and any counts of repeated searches, are from calculations in our DFT code, another code. On our DFT code's structures for 81 cases, VASP's barriers and energies differed from that code's by a mean 0.016 eV in r²SCAN+rVV10 (1.4% of their mean size), by 0.009 eV or less in HSE06-D3(BJ) and RPBE (under 1%), and by 0.031 eV in rev-vdW-DF2 (3%). In the 38 quickest of 64 cases that were repeated whole, r²SCAN+rVV10's values differed by a median 0.013 eV (1%). But three of those searches ended with another path or site, and had values up to fourfold, or 1.5 eV, apart. RPBE has no dispersion term, so can put a state that dispersion binds, as it does a large adsorbed molecule, far too high. The methods' agreement is therefore also counted without it."], "members": [{"member": "N", "note": "Its radical was aimed by rule, with no wider search.", "r²SCAN+rVV10": 0.74, "HSE06-D3(BJ)": 0.76, "rev-vdW-DF2": 0.75, "RPBE": 0.6}, {"member": "NH₂", "note": "Its radical was aimed by rule, with no wider search.", "r²SCAN+rVV10": -0.45, "HSE06-D3(BJ)": -0.46, "rev-vdW-DF2": -0.49, "RPBE": -0.46}], "agreement": {"margin": 0.03, "all methods but RPBE": {"on_each_member's_sign": {"agree": 2, "disagree": 0}, "on_each_pair's_order": {"agree": 1, "disagree": 0}}, "all methods": {"on_each_member's_sign": {"agree": 2, "disagree": 0}, "on_each_pair's_order": {"agree": 1, "disagree": 0}}, "HSE06-D3(BJ) against r²SCAN+rVV10": {"on_each_member's_sign": {"agree": 2, "disagree": 0}, "on_each_pair's_order": {"agree": 1, "disagree": 0}, "mean_difference": 0.005, "mean_absolute_difference_as_percent_of_the_mean_size": 2.5, "mean_absolute_difference_in_changes_between_members_as_percent_of_their_mean_size": 2.5}, "rev-vdW-DF2 against r²SCAN+rVV10": {"on_each_member's_sign": {"agree": 2, "disagree": 0}, "on_each_pair's_order": {"agree": 1, "disagree": 0}, "mean_difference": -0.015, "mean_absolute_difference_as_percent_of_the_mean_size": 4.2, "mean_absolute_difference_in_changes_between_members_as_percent_of_their_mean_size": 4.2}, "RPBE against r²SCAN+rVV10": {"on_each_member's_sign": {"agree": 2, "disagree": 0}, "on_each_pair's_order": {"agree": 1, "disagree": 0}, "mean_difference": -0.075, "mean_absolute_difference_as_percent_of_the_mean_size": 12.6, "mean_absolute_difference_in_changes_between_members_as_percent_of_their_mean_size": 10.9}}}]}